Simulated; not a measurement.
{"material": "amorphous SiO₂/largely crystalline HfO₂ with an oxide layer of 50% P and 50% Tc", "family": "dipole layers between amorphous silica and largely crystalline hafnia", "design": {"dopant": "P", "codopant": "Tc", "share": 50}, "added_cations_1e14_per_cm2": {"P": 3.63, "Tc": 3.63}, "method": "Learned potentials made this structure. NEP89 quenched the two films, and PET-MAD relaxed them, and then, with every mass set to 25 u, melted the middle of the stack at 5000 K, held it at 3200 K for 4.5 ps, cooled it to 1400 K in 9 ps and then to 100 K, and relaxed it. r²SCAN at 500 eV (PAW, Γ point, dipole correction) then relaxed it for up to 12 steps, towards 0.12 eV/Å. Atoms tagged 0 stayed where the potentials put them, and those tagged 2 moved as one body. The undoped stacks' and crystalline oxides' values were calculated beforehand in the DFT code, with the same PAW files. A threshold shift is the vacuum step of a blank, which is the same stack with a layer of HfO₂, less this stack's. In trials with P alone, no chain of bonds joined the silica to the hafnia in 3 of 16 cells. The shift of such a cell is that of two separate faces with the oxide between them, and not of a bonded gate stack. In trials with Tc alone, no chain of bonds joined the silica to the hafnia in 8 of 11 cells. The shift of such a cell is that of two separate faces with the oxide between them, and not of a bonded gate stack.", "check_against_measurements": "This method missed its check: for six elements, differences between mean shifts were 0.32 V off, where 0.25 was allowed and predicting no change gives 0.44. That supports a large change's direction, and not its size. The other quantities are unchecked. No measured shift was compared for P. No measured shift was compared for Tc.", "limits": "There is no silicon channel, gate metal or fixed charge, and the layer was put at the interface by hand. The potentials have no explicit long-range electrostatics. PET-MAD's energies favour large dipoles more than r²SCAN's do, so it probably exaggerates differences between layers. The slab's free faces can set its gap. The melt's height is fixed by an assumed volume for each oxide, which the added thickness mostly repeats.", "note": "This is one small glass. Its step scatters from glass to glass by 0.6 to 1.2 V, depending on the layer, so only the mean of many is a prediction. A state's shares are as the DFT code divides it among the atoms, and another division would give other shares.", "zero_of_the_shifts": "The blank only adds HfO₂ to HfO₂, which should shift nothing, yet its vacuum step lies 0.26 ± 0.05 V from that of the stack with no layer, for an unknown cause. So the zero of these shifts is unsure by about that much, and those from the blank were mostly more negative than the measured ones.", "r2SCAN": {"vacuum_step_hafnia_less_silica_eV": -1.36, "slab_gap_eV": 2.744, "highest_filled_state_shares": {"O": 0.95, "Si": 0.0, "Hf": 0.05, "Tc": 0.0, "P": 0.0}, "lowest_empty_state_shares": {"O": 0.5, "Si": 0.0, "Hf": 0.01, "Tc": 0.49, "P": 0.01}, "threshold_shift_V": -0.284, "largest_force_left_eV_per_angstrom": 0.619, "dopants": {"P": {"effective_coordination_number": 3.86, "oxygen_bond_angstrom": 1.537, "share_of_its_oxygens_on_Si": 0.27, "share_of_its_oxygens_on_Hf": 0.33}, "Tc": {"effective_coordination_number": 3.68, "oxygen_bond_angstrom": 1.703, "share_of_its_oxygens_on_Si": 0.0, "share_of_its_oxygens_on_Hf": 0.27}}, "Si_O_Si_bridges": 46, "oxygens_on_one_Si": 4, "O_O_bonds": 0}, "structure_from_the_learned_potentials": {"cell_angstrom": [10.5, 10.5, 31.0], "elements": "O Si Si O O Si Si O O Si O O Si O O O O O Si O O O O O O O O O Si O O Si O O O Si Si O O O Si O O O Si O O Si O O Si Si Si O Si O O O O Si O O Si Si Si O Si Si O O O O O O Hf O Hf Hf O O O O Hf Hf O Hf O O O O O O Hf Hf O O Hf Hf O O Hf O O Hf Hf O O O O Hf Hf O O Hf O O Hf O O O O O Hf O O Hf O Hf O Hf O O O O Hf O O O Hf O O O O Hf O O O Tc O Tc O P P O O O O O O P O O O O O O O O Tc O O O O P Tc O", "tags": "01110100000101101000111101010101000000001111011110100011100101011101100111221122212122111222121122112212222111121121112212121211122222121122112111111111111111111111111111111111", "positions_angstrom": [[0.079, 10.281, 7.479], [7.977, 2.118, 11.596], [6.96, 5.865, 10.484], [0.662, 3.636, 9.596], [1.404, 2.57, 7.275], [6.726, 3.162, 8.954], [5.028, 10.358, 6.843], [2.867, 2.865, 5.165], [10.083, 4.404, 7.499], [9.795, 4.608, 5.887], [2.537, 8.238, 8.247], [6.419, 4.201, 13.082], [1.362, 2.436, 5.654], [8.894, 8.481, 11.447], [4.364, 0.479, 10.732], [9.0, 10.304, 5.32], [7.402, 7.182, 9.704], [5.268, 10.115, 8.422], [1.043, 3.939, 8.075], [8.203, 4.44, 5.536], [8.575, 9.234, 8.946], [5.617, 6.199, 11.297], [0.802, 2.049, 11.748], [0.559, 8.668, 9.984], [4.459, 1.349, 6.54], [0.525, 9.952, 12.075], [0.972, 0.906, 5.263], [4.414, 8.292, 10.171], [0.024, 10.211, 5.841], [1.54, 4.574, 11.824], [4.045, 9.175, 6.31], [4.302, 2.098, 10.6], [6.815, 3.069, 7.319], [0.403, 8.743, 5.32], [2.076, 5.134, 7.68], [9.358, 0.05, 8.531], [3.682, 5.298, 7.902], [0.218, 3.483, 5.127], [10.279, 6.094, 5.437], [7.656, 1.917, 5.2], [4.265, 6.741, 10.627], [0.587, 7.152, 12.187], [7.777, 2.427, 10.01], [2.844, 2.65, 10.249], [0.621, 7.326, 6.06], [3.982, 5.623, 9.458], [6.6, 1.794, 12.396], [5.126, 9.736, 9.99], [6.607, 9.582, 10.642], [2.228, 7.192, 5.85], [0.013, 8.512, 11.524], [4.264, 2.882, 6.011], [7.805, 0.562, 6.065], [8.265, 0.832, 7.61], [10.418, 0.764, 11.358], [5.312, 2.539, 9.429], [6.826, 4.719, 9.37], [6.435, 10.212, 6.061], [4.238, 3.925, 7.268], [1.606, 6.145, 11.43], [4.31, 6.599, 7.148], [1.328, 6.316, 9.83], [3.308, 7.849, 6.858], [1.486, 3.236, 10.909], [1.162, 7.654, 8.906], [10.132, 0.769, 9.754], [7.058, 3.302, 5.748], [7.854, 8.634, 10.232], [3.102, 6.666, 11.728], [5.545, 3.432, 5.131], [0.199, 7.421, 7.645], [8.911, 0.884, 11.923], [1.957, 8.722, 20.633], [2.93, 6.976, 18.233], [4.19, 3.709, 24.348], [0.308, 3.712, 25.822], [6.015, 9.309, 18.607], [3.355, 7.268, 20.299], [5.605, 5.464, 23.865], [3.076, 5.459, 24.059], [2.75, 0.208, 25.87], [4.234, 7.098, 22.134], [6.853, 1.958, 25.448], [0.359, 5.29, 21.722], [8.327, 5.46, 24.06], [6.854, 8.958, 25.448], [9.623, 3.617, 22.151], [7.357, 2.627, 16.098], [8.665, 3.36, 12.42], [7.999, 7.208, 25.872], [5.559, 3.712, 25.82], [5.603, 1.962, 23.862], [3.265, 3.966, 20.485], [1.605, 8.957, 25.449], [9.417, 7.7, 18.319], [9.673, 1.864, 20.09], [1.604, 5.458, 25.45], [4.191, 7.21, 24.349], [4.93, 8.458, 16.958], [1.56, 1.326, 19.862], [1.604, 1.958, 25.448], [0.308, 0.212, 25.821], [5.895, 0.51, 17.261], [9.442, 3.709, 24.348], [9.44, 7.211, 24.348], [0.308, 7.214, 25.824], [0.354, 1.963, 23.864], [6.655, 4.057, 20.987], [9.639, 0.281, 22.207], [8.483, 7.206, 20.164], [5.737, 5.673, 21.792], [3.077, 8.958, 24.06], [6.821, 7.639, 19.186], [8.413, 3.476, 20.351], [8.0, 0.208, 25.87], [1.714, 0.27, 22.024], [8.336, 0.332, 20.38], [1.65, 3.538, 21.661], [2.749, 7.206, 25.872], [3.076, 1.961, 24.059], [7.302, 6.785, 21.699], [8.326, 8.96, 24.06], [3.241, 0.108, 20.558], [2.75, 3.708, 25.873], [1.017, 4.836, 16.705], [9.44, 0.21, 24.347], [4.424, 0.358, 22.179], [5.605, 1.983, 21.722], [10.158, 7.17, 22.116], [4.189, 0.21, 24.347], [5.558, 0.213, 25.82], [0.355, 5.464, 23.865], [8.326, 1.96, 24.058], [5.558, 7.212, 25.823], [0.401, 9.103, 21.818], [0.355, 8.962, 23.864], [6.366, 0.063, 20.172], [4.447, 3.765, 22.234], [6.855, 5.458, 25.449], [5.605, 8.962, 23.865], [1.951, 5.789, 20.633], [4.29, 9.032, 19.686], [8.0, 3.708, 25.872], [0.495, 1.867, 21.71], [7.918, 8.489, 16.499], [9.388, 5.332, 20.259], [7.296, 2.38, 18.872], [3.71, 7.224, 16.672], [4.541, 2.939, 12.007], [8.096, 9.003, 14.688], [8.196, 9.945, 18.417], [5.63, 2.8, 13.128], [2.13, 1.821, 18.486], [9.381, 3.774, 18.1], [1.017, 1.896, 17.375], [4.428, 5.8, 16.153], [4.509, 5.509, 20.095], [9.256, 9.019, 20.612], [5.138, 2.424, 14.434], [9.095, 8.962, 17.519], [7.938, 0.167, 14.564], [9.882, 3.124, 15.443], [7.575, 1.838, 21.515], [8.029, 5.548, 11.667], [8.51, 5.272, 14.15], [3.159, 0.764, 18.234], [4.149, 2.083, 20.316], [2.478, 3.309, 18.689], [6.362, 2.193, 17.368], [5.051, 3.233, 17.429], [6.848, 8.269, 13.832], [2.604, 7.716, 15.517], [9.572, 8.514, 14.054], [7.967, 4.658, 12.96], [0.08, 3.472, 16.908], [10.176, 9.662, 16.815]]}, "structure_after_r2SCAN": {"cell_angstrom": [10.5, 10.5, 31.0], "elements": "O Si Si O O Si Si O O Si O O Si O O O O O Si O O O O O O O O O Si O O Si O O O Si Si O O O Si O O O Si O O Si O O Si Si Si O Si O O O O Si O O Si Si Si O Si Si O O O O O O Hf O Hf Hf O O O O Hf Hf O Hf O O O O O O Hf Hf O O Hf Hf O O Hf O O Hf Hf O O O O Hf Hf O O Hf O O Hf O O O O O Hf O O Hf O Hf O Hf O O O O Hf O O O Hf O O O O Hf O O O Tc O Tc O P P O O O O O O P O O O O O O O O Tc O O O O P Tc O", "tags": "01110100000101101000111101010101000000001111011110100011100101011101100111221122212122111222121122112212222111121121112212121211122222121122112111111111111111111111111111111111", "positions_angstrom": [[0.079, 10.281, 7.479], [7.942, 2.027, 11.588], [6.999, 5.832, 10.518], [0.666, 3.635, 9.595], [1.404, 2.57, 7.275], [6.703, 3.121, 8.959], [5.028, 10.358, 6.843], [2.867, 2.865, 5.165], [10.083, 4.404, 7.499], [9.795, 4.608, 5.887], [2.537, 8.238, 8.247], [6.443, 4.133, 13.1], [1.362, 2.436, 5.654], [8.908, 8.468, 11.459], [4.383, 0.454, 10.735], [9.0, 10.304, 5.32], [7.471, 7.129, 9.718], [5.268, 10.115, 8.422], [1.043, 3.939, 8.075], [8.203, 4.44, 5.536], [8.582, 9.228, 8.946], [5.643, 6.198, 11.295], [0.747, 2.059, 11.757], [0.552, 8.658, 9.986], [4.459, 1.349, 6.54], [0.554, 9.952, 12.061], [0.972, 0.906, 5.263], [4.415, 8.27, 10.152], [0.024, 10.211, 5.841], [1.542, 4.57, 11.821], [4.045, 9.175, 6.31], [4.292, 2.071, 10.596], [6.815, 3.069, 7.319], [0.403, 8.743, 5.32], [2.076, 5.134, 7.68], [9.358, 0.05, 8.531], [3.682, 5.298, 7.902], [0.218, 3.483, 5.127], [10.279, 6.094, 5.437], [7.656, 1.917, 5.2], [4.286, 6.722, 10.623], [0.614, 7.15, 12.19], [7.704, 2.304, 10.0], [2.819, 2.603, 10.289], [0.621, 7.326, 6.06], [4.001, 5.602, 9.457], [6.597, 1.718, 12.447], [5.136, 9.711, 9.985], [6.613, 9.527, 10.632], [2.228, 7.192, 5.85], [0.025, 8.507, 11.538], [4.264, 2.882, 6.011], [7.805, 0.562, 6.065], [8.265, 0.832, 7.61], [10.405, 0.751, 11.36], [5.261, 2.538, 9.4], [6.856, 4.656, 9.435], [6.435, 10.212, 6.061], [4.238, 3.925, 7.268], [1.626, 6.14, 11.432], [4.31, 6.599, 7.148], [1.354, 6.317, 9.831], [3.308, 7.849, 6.858], [1.466, 3.226, 10.922], [1.164, 7.651, 8.909], [10.134, 0.773, 9.751], [7.058, 3.302, 5.748], [7.879, 8.601, 10.233], [3.128, 6.642, 11.729], [5.545, 3.432, 5.131], [0.199, 7.421, 7.645], [8.886, 0.799, 11.907], [2.171, 8.606, 20.838], [3.167, 6.896, 18.346], [4.376, 3.625, 24.507], [0.494, 3.627, 25.982], [6.188, 9.342, 18.666], [3.573, 7.186, 20.423], [5.791, 5.38, 24.024], [3.261, 5.374, 24.219], [2.935, 0.123, 26.03], [4.422, 7.012, 22.28], [7.039, 1.874, 25.608], [0.533, 5.21, 21.846], [8.513, 5.375, 24.22], [7.04, 8.873, 25.608], [9.8, 3.548, 22.343], [7.467, 2.853, 16.034], [8.65, 3.293, 12.339], [8.185, 7.123, 26.031], [5.744, 3.628, 25.979], [5.788, 1.877, 24.022], [3.41, 3.876, 20.607], [1.79, 8.872, 25.609], [9.588, 7.709, 18.392], [9.804, 1.817, 20.264], [1.79, 5.373, 25.61], [4.377, 7.125, 24.509], [4.907, 8.685, 17.097], [1.691, 1.144, 19.95], [1.79, 1.874, 25.608], [0.494, 0.127, 25.981], [6.313, 0.684, 17.422], [9.627, 3.624, 24.508], [9.626, 7.126, 24.508], [0.493, 7.129, 25.984], [0.539, 1.878, 24.024], [6.732, 3.88, 21.199], [9.816, 0.187, 22.361], [8.672, 7.123, 20.261], [5.87, 5.565, 21.954], [3.262, 8.874, 24.22], [7.031, 7.722, 19.348], [8.544, 3.404, 20.642], [8.185, 0.123, 26.03], [1.888, 0.19, 22.174], [8.526, 0.241, 20.555], [1.788, 3.44, 21.749], [2.935, 7.121, 26.032], [3.262, 1.876, 24.218], [7.492, 6.586, 21.75], [8.512, 8.875, 24.219], [3.436, -0.009, 20.71], [2.936, 3.624, 26.033], [1.803, 4.163, 15.984], [9.626, 0.125, 24.506], [4.614, 0.255, 22.331], [5.75, 1.916, 21.896], [10.339, 7.073, 22.257], [4.375, 0.125, 24.507], [5.743, 0.129, 25.98], [0.541, 5.379, 24.025], [8.512, 1.876, 24.218], [5.743, 7.128, 25.983], [0.587, 9.007, 21.98], [0.54, 8.878, 24.024], [6.552, 0.115, 20.212], [4.553, 3.704, 22.394], [7.04, 5.373, 25.609], [5.79, 8.878, 24.025], [2.14, 5.717, 20.788], [4.516, 8.943, 19.84], [8.186, 3.623, 26.032], [0.68, 1.766, 21.855], [7.72, 8.552, 16.828], [9.574, 5.206, 20.349], [7.697, 2.741, 18.831], [3.808, 7.351, 16.766], [4.579, 2.916, 11.989], [8.386, 9.185, 14.979], [8.515, 10.004, 18.581], [5.63, 2.751, 13.141], [2.362, 1.637, 18.62], [10.038, 3.8, 17.486], [1.388, 1.544, 17.4], [4.654, 6.084, 16.067], [4.692, 5.412, 20.235], [9.431, 8.908, 20.775], [5.091, 2.388, 14.432], [9.064, 8.896, 17.608], [8.265, 0.341, 14.753], [10.388, 2.421, 15.132], [7.73, 1.735, 21.697], [8.035, 5.528, 11.735], [8.605, 5.077, 14.183], [3.465, 0.62, 18.486], [4.288, 2.008, 20.51], [2.634, 3.139, 18.807], [6.667, 2.394, 17.424], [5.241, 3.265, 17.546], [6.991, 8.545, 14.298], [2.573, 7.835, 15.748], [9.645, 8.572, 14.052], [7.999, 4.569, 12.973], [0.659, 3.05, 16.478], [9.922, 9.465, 16.513]]}, "run_times": ["melt and quench of 2 cells with the learned potential PET-MAD, 64 runs (176 atoms): 3,109 to 8,227 s each on 4 vCPUs (AMD EPYC, Intel Xeon).", "r²SCAN relaxation, 126 runs (176 atoms): 161 to 2,006 s each on 16 vCPUs (AMD EPYC, Intel Xeon).", "HSE06 single point, 3 runs (176 atoms): 823 to 1,023 s each on 16 vCPUs (AMD EPYC)."]}